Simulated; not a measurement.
{"formula": "B4C", "space_group": "R-3m", "property": "Bader charges", "method": {"name": "r²SCAN, with Bader's analysis of the density", "program": "our DFT code", "known_error": "In our tests on over 100 crystals, our DFT code's and VASP's mean charges of an element differed by 0.01 e in the median, and by about 0.3 e at most, in perchlorates, where our DFT code's match a calculation with all the electrons."}, "notes": ["Sites are numbered by element in the order of the structure's list, and are given only where an element's atoms differ by 0.05 e or more.", "A Bader charge is not an oxidation state: in a salt it's usually smaller, and in an alloy it also counts how the atoms share the space.", "Our own script averages the atoms' charges, and gives any maximum of the density on a bond between two like atoms of a non-metal or metalloid to those atoms.", "The remaining notes are on the crystal's structure and ground state.", "A real form can lie above another if it is made at high pressure or temperature. DFT can also misrank two forms, as r²SCAN puts rutile above anatase, and hcp Co above bcc.", "The gap in r²SCAN is typically 20 to 30% too narrow, by our tests."], "structure": {"cell": {"a": 5.632, "c": 12.076}, "sites": [["B", "18h", 0.1079, 0.8921, 0.3861], ["B", "18h", 0.166, 0.834, 0.1404], ["C", "3a", 0, 0, 0], ["C", "6c", 0, 0, 0.1098]], "relaxed_in": "r²SCAN", "starting_structure": "a calculated one from the Alexandria database"}, "values": {"mean_charges_e": {"B": 0.22, "C": -0.88}, "charges_of_unlike_sites_e": {"B1": 0.09, "B2": 0.35, "C1": -0.53, "C2": -1.05}, "mean_basin_volumes_Å3": {"B": 6.8, "C": 9.9}}, "ground_state": {"method": "r²SCAN", "program": "our DFT code", "energy_above_hull_meV_per_atom": 78, "magnetic_order": "none"}, "notes_on_the_results": {"notes": ["The remaining notes are on the crystal's structure and ground state.", "The crystal lies 78 meV per atom above another structure of this formula, one from the Materials Project in space group Cm."]}, "run_times": {"this_property": ["Our DFT code, r²SCAN single point with Bader charges (15 atoms, 7×7×7 k-mesh): 28 s on 4 vCPUs (AMD EPYC)."]}}